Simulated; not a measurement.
{"formula": "La2GaAl7", "space_group": "P-4m2", "property": "optical response and colour of a metal", "method": {"name": "r²SCAN", "program": "dft", "known_error": "In our tests on 21 metals, its reflectance near 633 nm missed the measured one by 4 percentage points in the median, but by 19 to 28 in copper, TiN and AuAl₂, and in an earlier test by 38 in VN."}, "notes": ["The spectrum is that of independent particles, without local fields or spin–orbit coupling. The free electrons' damping isn't calculated, but taken as 0.1 eV. The transitions between bands are smeared by 0.1 eV, and their lifetimes, which would smooth peaks and dips, are left out.", "A reflectance is a flat surface's at normal incidence, and the colour is that of its mirror reflection in daylight. They and ε are means over polarisations. The film is free-standing and has that mean ε, and the sunlight is AM1.5G. The sphere is far smaller than the wavelength, and a value for a range is a mean over photon energy. The dip is the lowest clear local minimum from 390 to 750 nm, and its place is only rough.", "r²SCAN misplaces the f levels of La, so the transitions from or to them are unreliable.", "The lowest plasmon is taken as the first energy at which ε₁ rises through zero with an ε₂ under 2, or under 5 if that zero is sharp. The strongest peak of energy loss can lie far higher. Over 8 eV ε₁ often grazes zero, so the plasmon can be many eV wide, and another zero could have counted. Its energy hasn't been tested against measurement."], "values": {"unscreened_plasma_energy_of_free_electrons_eV": 4.56, "polarisation_of_plasmon_and_onset": "none, as they are those of the mean ε", "lowest_plasmon_eV": 13.43, "interband_onset_eV": null, "reflectance_percent": {"450 nm": 64, "550 nm": 59, "633 nm": 61, "650 nm": 61}, "permittivity_at_633_nm": {"ε1": -3.9, "ε2": 27}, "dip_in_reflectance": {"wavelength_nm": 520, "reflectance_percent": 58}, "interband_ε2": {"0.5 eV": 60, "0.75 eV": 57, "1 eV": 55, "1.25 eV": 38, "1.5 eV": 30, "2 eV": 26, "3 eV": 19, "5 eV": 6.7}, "plasmonic_quality_−ε1/ε2_at_633_nm": 0.15, "colour_CIELAB": {"L*": 82, "a*": 3, "b*": -4, "C*": 5}, "sunlight_absorbed_by_an_opaque_piece_percent": 35, "daylight_through_a_10_nm_film_percent": 17, "width_of_hyperbolic_range_eV": 0.0, "absorption_of_a_small_sphere_in_water_um2_per_um3": {"400 to 700 nm": 10, "700 to 1350 nm": 4.1}, "mean_interband_ε2_from_800_to_2500_nm": 48}, "structure": {"cell": {"a": 4.404, "c": 10.918}, "sites": [["La", "2g", 0, 0.5, 0.2486], ["Ga", "1a", 0, 0, 0], ["Al", "1b", 0.5, 0.5, 0], ["Al", "1c", 0.5, 0.5, 0.5], ["Al", "1d", 0, 0, 0.5], ["Al", "2g", 0, 0.5, 0.6346], ["Al", "2g", 0, 0.5, 0.8694]], "relaxed_in": "r²SCAN", "starting_structure": "a calculated one from the Alexandria database"}, "ground_state": {"method": "r²SCAN", "program": "dft", "energy_above_hull_meV_per_atom": 33, "magnetic_order": "none"}, "notes_on_the_results": {"notes": ["The free electrons' plasma energy is 4.56 eV (4.6 across c and 4.5 along c). With the transitions between bands, the lowest plasmon lies at 13.43 eV, where the mean ε₁ rises through zero and ε₂, with the free electrons' part, is 0.11.", "The mean ε₂ of the transitions between bands is already over 1 at 0.3 eV, the lowest energy that is looked at, so no onset is given. A clear window, in which it stays under 1 just above the plasmon, is looked for only where the plasmon lies under 5 eV.", "At 633 nm, depending on the polarisation, it reflects 63% across c and 56% along c, a contrast of 7 points.", "The absorption of a small sphere of it in water has no strong, clear peak between 0.5 and 5 eV, but rises to 67 μm² per μm³ by 5 eV. The sphere's plasmon needs ε₁ near −3.5 and a small ε₂.", "From 1.97 eV to 2.11 eV, ε₁ is negative for one polarisation and positive for another. But to count as hyperbolic it has to be larger in size than ε₂ in both, and no such range is 0.05 eV wide. Within that stretch it comes nearest at 2.04 eV, where ε is −6.2 + 27i across c and 0.48 + 24i along c.", "The remaining notes are on the crystal's structure and ground state.", "Another structure of this formula, one built by analogy with a form of La₂CuAl₇, in space group P4mm, lies 30 meV per atom below the crystal."]}, "run_times": {"this_property": ["r²SCAN single point with independent-particle optics (10 atoms, 294 k-points, 147-point k-mesh for the optics, 114 bands, k·p interpolation between the k-points): 2.2 min on 4 vCPUs (Intel Xeon)."]}}